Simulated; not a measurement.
{"formula": "CoSbTe", "space_group": "Pmn2_1", "property": "optical response and colour of a metal", "method": {"name": "r²SCAN", "program": "dft", "known_error": "In our tests on 21 metals, its reflectance near 633 nm missed the measured one by 4 percentage points in the median, but by 19 to 28 in copper, TiN and AuAl₂, and in an earlier test by 38 in VN."}, "notes": ["The spectrum is that of independent particles, without local fields or spin–orbit coupling. The free electrons' damping isn't calculated, but taken as 0.1 eV. The transitions between bands are smeared by 0.1 eV, and their lifetimes, which would smooth peaks and dips, are left out.", "A reflectance is a flat surface's at normal incidence, and the colour is that of its mirror reflection in daylight. They and ε are means over polarisations. The film is free-standing and has that mean ε, and the sunlight is AM1.5G. The sphere is far smaller than the wavelength, and a value for a range is a mean over photon energy.", "The lowest plasmon is taken as the first energy at which ε₁ rises through zero with an ε₂ under 2, or under 5 if that zero is sharp. The strongest peak of energy loss can lie far higher. Over 8 eV ε₁ often grazes zero, so the plasmon can be many eV wide, and another zero could have counted. Its energy hasn't been tested against measurement."], "values": {"unscreened_plasma_energy_of_free_electrons_eV": 1.87, "least_unscreened_plasma_energy_over_polarisations_eV": 1.44, "polarisation_of_plasmon_and_onset": "along a", "lowest_plasmon_eV": 18.39, "interband_onset_eV": 0.57, "reflectance_percent": {"450 nm": 53, "550 nm": 52, "633 nm": 52, "650 nm": 52}, "permittivity_at_633_nm": {"ε1": 18, "ε2": 23}, "interband_ε2": {"0.5 eV": 0.29, "0.75 eV": 2.1, "1 eV": 5.3, "1.25 eV": 12, "1.5 eV": 21, "2 eV": 23, "3 eV": 24, "5 eV": 8.4}, "colour_CIELAB": {"L*": 77, "a*": 0, "b*": -1, "C*": 1}, "sunlight_absorbed_by_an_opaque_piece_percent": 49, "daylight_through_a_10_nm_film_percent": 16, "width_of_hyperbolic_range_eV": 0.07, "absorption_of_a_small_sphere_in_water_um2_per_um3": {"400 to 700 nm": 7.8, "700 to 1350 nm": 1.7}, "mean_interband_ε2_from_800_to_2500_nm": 8.2}, "structure": {"cell": {"a": 3.851, "b": 5.244, "c": 6.217}, "sites": [["Co", "2a", 0, 0.2482, 0], ["Sb", "2a", 0, 0.4768, 0.359], ["Te", "2a", 0, 0.0329, 0.6346]], "relaxed_in": "r²SCAN", "starting_structure": "a calculated one from the Alexandria database"}, "ground_state": {"method": "r²SCAN", "program": "dft", "energy_above_hull_meV_per_atom": 0, "magnetic_order": "none"}, "notes_on_the_results": {"notes": ["The free electrons' plasma energy is 1.87 eV (2.3 along a, 1.4 along b and 1.8 along c). The plasmon is given for light polarised along a, where the crystal conducts best. That polarisation's ε₁ first rises through zero at 0.46 eV, but with an ε₂ of 5.5 that is too damped to count as a plasmon. The lowest zero that is sharp, or has little loss, is the plasmon at 18.39 eV.", "Up to 8 eV, the mean ε₂ of the transitions between bands has a local peak of 26 at 2.5 eV. For light polarised along a, the ε₂ of the transitions between bands first reaches 1 at 0.57 eV. A clear window, in which it stays under 1 just above the plasmon, is looked for only where the plasmon lies under 5 eV.", "At 633 nm, depending on the polarisation, it reflects 53% along a, 51% along b and 51% along c, a contrast of 2 points.", "The absorption of a small sphere of it in water has no strong, clear peak between 0.5 and 5 eV, but rises to 63 μm² per μm³ by 5 eV. The sphere's plasmon needs ε₁ near −3.5 and a small ε₂.", "From 0.32 eV to 0.39 eV the crystal is hyperbolic: ε₁ is negative for one polarisation and positive for another, and in both larger in size than ε₂. The loss matters least at 0.34 eV, where ε is −18 + 13i along a, 9.4 + 5.5i along b and −1.2 + 8.1i along c. Its lower end is set by the positive ε₁, and just beyond it ε is 6.0 + 7.2i along b. Its upper end is set by the negative ε₁, and just beyond it ε is −7.4 + 8.1i along a."]}, "run_times": {"this_property": ["r²SCAN single point with independent-particle optics (6 atoms, 480 k-points, 240-point k-mesh for the optics, 97 bands, k·p interpolation between the k-points): 92 s on 4 vCPUs (AMD EPYC)."]}}